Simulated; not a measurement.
{"formula": "Cs2RbRhO2", "space_group": "Pnnm", "property": "band gap", "method": {"name": "HSE06, without phonons or spin–orbit coupling", "program": "dft", "known_error": "In our one test on a magnet of a 4d or 5d metal HSE06's gap was about 2 eV wider than the measured one, and in 44 magnetic insulators of 3d metals it missed by 0.7 eV on average."}, "notes": ["Whether the gap is direct is judged in the zone of the magnetic cell, which is twice as large as the crystal's primitive cell and folds its bands.", "Excitations within a partly filled d shell can absorb light far below this gap.", "The remaining notes are on the crystal's structure and ground state.", "r²SCAN+rVV10 can choose the wrong magnetic order, or give one to a crystal that really has none."], "caution": "The crystal's structure or ground state is in some doubt; see the notes after the results.", "structure": {"cell": {"a": 6.182, "b": 11.489, "c": 4.552}, "sites": [["Cs", "4g", 0.399, 0.2361, 0], ["Rb", "2a", 0, 0, 0], ["Rh", "2c", 0, 0.5, 0], ["O", "4g", 0.2431, 0.5995, 0]], "relaxed_in": "r²SCAN+rVV10", "starting_structure": "a calculated one from the Alexandria database"}, "values": {"band_gap_eV": 2.64, "gap_type": "indirect, but nearly direct", "least_direct_gap_eV": 2.67}, "ground_state": {"method": "r²SCAN+rVV10", "program": "dft", "energy_above_hull_meV_per_atom": 52, "band_gap_eV": 1.7, "magnetic_order": "antiferromagnetic"}, "notes_on_the_results": {"notes": ["The remaining notes are on the crystal's structure and ground state.", "The ground state leaves out spin–orbit coupling, which is strong on Rh, and can change or remove the moments, and with them the order and any gap."]}, "run_times": {"this_property": ["HSE06 single point with band energies (24 atoms, 18 k-points, bands at 8 k-points, spin-polarised): 51 s on 32 vCPUs (AMD EPYC)."]}}